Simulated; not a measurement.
{"formula": "Sc6Fe2Ag", "space_group": "Immm", "property": "plasma frequency and Fermi velocity", "method": {"name": "r²SCAN", "program": "The DFT code and BoltzTraP2 26.3.1", "known_error": "In our tests on 28 metals, its plasma frequencies missed the measured ones by 13% in the median and were mostly too high, most of all in the magnets Fe and FeSn, at 1.7 and 2.6 times the measured."}, "notes": ["BoltzTraP2 interpolated the bands from 1879 irreducible k-points. The sums over the Fermi surface are at 300 K, without spin–orbit coupling. The plasma frequency is Drude's, unscreened. All electrons are taken to have one mean free path λ, which isn't calculated. Correlations that make electrons heavier are left out.", "These are the figures of the magnetic order that is given, and can change much with that order.", "The remaining notes are on the crystal's structure and ground state.", "r²SCAN puts the magnetic metals Cr, Fe and Co too low in energy beside many of their compounds, so one that has been made can seem unstable, most of all where that element is among its competing phases.", "r²SCAN can give a metal moments that are too large, or that the real one lacks, and can choose the wrong order."], "structure": {"cell": {"a": 8.979, "b": 8.809, "c": 9.292}, "sites": [["Sc", "8l", 0, 0.2952, 0.2415], ["Sc", "8m", 0.2049, 0, 0.1823], ["Sc", "8n", 0.28, 0.3157, 0], ["Fe", "4g", 0, 0.1296, 0], ["Fe", "4i", 0, 0, 0.3825], ["Ag", "2b", 0, 0.5, 0.5], ["Ag", "2d", 0.5, 0, 0.5]], "relaxed_in": "r²SCAN", "starting_structure": "a calculated one from the Alexandria database"}, "values": {"plasma_frequency_eV": 1.74, "rms_fermi_velocity_1e5_m_per_s": 1.51, "resistivity_times_mean_free_path_1e-16_ohm_m2": 27.6, "lowest_plasma_frequency_eV": 1.62, "highest_plasma_frequency_eV": 1.94, "resistivity_times_mean_free_path_along_best_axis_1e-16_ohm_m2": 20.6, "resistivity_times_mean_free_path_along_worst_axis_1e-16_ohm_m2": 33.5, "spin_polarisation_of_current_percent": 23}, "ground_state": {"method": "r²SCAN", "program": "dft", "energy_above_hull_meV_per_atom": 67, "magnetic_order": "ferrimagnetic"}, "notes_on_the_results": {"notes": ["The plasma frequency is 1.94 eV along a, 1.63 along b and 1.62 along c, with a root mean square of 1.74.", "The resistivity times λ is 20.6 × 10⁻¹⁶ Ω m² along a, 32.8 along b and 33.5 along c, with a harmonic mean of 27.6.", "The mean plasma frequency is 1.37 eV for the majority spin and 1.08 eV for the minority spin, which add in squares. In these sums the two spins have 0.34 and 0.70 states per eV and atom, with root-mean-square velocities of 2.07 and 1.14 × 10⁵ m/s. With one relaxation time, the current's spin polarisation is 23%, in favour of the majority spin."]}, "run_times": {"this_property": ["r²SCAN single point with band energies, 14 runs (18 atoms, 256 k-points, spin-polarised): from 48 s (bands at 46 k-points) to 2.8 min (bands at 339 k-points) on 16 vCPUs, summing to 25 min.", "BoltzTraP2, band interpolation and Boltzmann transport, 5 runs (18 atoms, 25 bands): from 4 s (46 irreducible k-points) to 22 s (1,879 irreducible k-points) on 4 vCPUs (AMD EPYC), summing to 44 s.", "Together these used 6.7 vCPU-hours."]}}